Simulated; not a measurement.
{"formula": "Ba4Zr3O10", "space_group": "I4/mmm", "property": "point defect", "of": {"defect": "F on O's site", "site": ["O", "4e", 0, 0, 0.2089]}, "method": {"name": "r²SCAN supercell at one k-point, searched from several starting structures in PBEsol, relaxed in VASP, given its energies by single points in our DFT code, corrected for its size, and set against HSE06's band edges", "program": "VASP 6.6.1 for the supercells' structures, with our DFT code for their energies, our DFT code for the band edges and the permittivity, and pydefect 0.10.1 for the correction", "known_error": "Twenty donors' levels were 0.15 eV from measured ones on average, but the seven deeper than 0.1 eV were 0.4 off and the worst 1.4; formation energies were 0.5 eV off for Schottky and Frenkel pairs, nearly all in halides, and a like calculation of neutral oxygen vacancies was 0.8 eV off. All those tests but the oxygen vacancies' had VASP's energies for the supercells, and not our DFT code's. The cells weren't relaxed again in our DFT code, which would usually change the energies only slightly."}, "notes": ["The remaining notes are on the crystal's structure and ground state.", "The gap in r²SCAN is typically 20 to 30% too narrow, by our tests."], "caution": "Some of these results are doubtful; see the notes after them.", "values": {"host_band_gap_eV": 4.69, "stable_charges": [1, 0], "further_charges_may_be_stable": true, "transition_levels": [{"charges": "+1/0", "above_valence_band_eV": 4.68, "below_conduction_band_eV": 0.0, "kind": "shallow donor"}], "formation_energy_with_fermi_level_at_valence_band_top_eV": {"+1": -3.71, "0": 0.98}, "formation_energy_with_fermi_level_in_mid_gap_eV": -1.36, "growth_for_these_energies": {"favours_the_defect": "most", "chemical_potentials_from_elements_at_0_K_eV": {"F": -6.28, "O": -5.72}, "in_equilibrium_with": ["elemental Ba", "solid BaZrO₃ from the Materials Project", "solid BaF₂ from the Materials Project"]}}, "structure": {"cell": {"a": 4.204, "c": 30.258}, "sites": [["Ba", "4e", 0, 0, 0.2963], ["Ba", "4e", 0, 0, 0.4311], ["Zr", "2a", 0, 0, 0], ["Zr", "4e", 0, 0, 0.1399], ["O", "4c", 0, 0.5, 0], ["O", "4e", 0, 0, 0.0695], ["O", "4e", 0, 0, 0.2089], ["O", "8g", 0, 0.5, 0.139]], "relaxed_in": "r²SCAN", "starting_structure": "a calculated one from the Alexandria database"}, "ground_state": {"method": "r²SCAN", "program": "our DFT code", "energy_above_hull_meV_per_atom": 0, "magnetic_order": "none"}, "notes_on_the_results": {"notes": ["Charges from +1 to −1 were calculated, in a supercell of 85 atoms whose images lie 9.4 Å apart. There, at one mean-value k-point, away from Γ, VASP relaxed nine defect structures with PBEsol, and then, with r²SCAN, the best at each charge that the defect held. A relaxation stops, often at its first step in the second functional, once it is predicted to gain under 4 meV more in the first or 8 meV in the second, and that gain is counted. One that runs out of steps may have up to 50 meV left. The size correction (after Kumagai and Oba) uses a static permittivity of 28 to 47 by axis. Of three sites it is on the one that is lowest at a charge of +1, by 0.20 and 0.34 eV in PBEsol. Its other charges were started only there, and on another site its levels may differ. Of the four sites that O has, only three were calculated.", "Aligned by the mean electrostatic potential, HSE06's valence-band top lies 0.72 eV below r²SCAN's, and its conduction-band bottom 0.28 eV above r²SCAN's, whose gap is 3.69 eV with the supercell's settings. Unless it is said below, a deep level stays put while those edges move, so its depth changes by that edge's shift.", "The formation energies and levels are from single points in our DFT code with r²SCAN, at the same k-point, on the structures that VASP relaxed: the perfect cell's and the defect's at a charge of +1. The elements' energies are our DFT code's too, as the chemical potentials are. The structures, the spins, the orbitals that decide which states count and the band masses are VASP's. So are r²SCAN's own gap and band edges above.", "The level (+1/0) is shallow: no deeper state of its electron was found by a search that began in PBEsol, and a hydrogen-like model with a calculated band mass of 0.55 free-electron masses binds it by under 0.01 eV.", "At a charge of +1, it has 1 Zr at 2.33 Å and 5 Ba at 2.65 to 3.05 Å, where O had 1 Zr at 2.09 Å and 5 Ba at 2.64 to 2.98 Å.", "At a charge of −1 the extra electrons spread widely from each of the search's usual starting structures that settled in PBEsol, whose conduction band lies too low. So two distorted starting structures were relaxed again at a k-point where that band lies 0.33 eV higher. None gave a settled structure with those electrons localised in the gap. A DX centre isn't ruled out.", "F₂ and O₂ are taken as no richer than at 1000 K and 1 bar, and all else is at 0 K. With the Fermi level less than 3.71 eV above the valence-band top its energy is below zero, so it would form until it had pushed the Fermi level back.", "Only the nearest neighbours are listed, so longer bonds may be left out. HSE06 often makes so wide a gap too narrow, by a few tenths of an eV or, in the widest, by over 2 eV, so levels may lie further from one edge or both than is given, and one just inside the true gap may be missed. The edges' error also passes into the formation energies of charged states, and of those with a shallow or localised carrier."]}, "run_times": {"this_property": ["Our DFT code, r²SCAN single point, 3 runs: from 16 s (17 atoms, 49 k-points) to 78 s (85 atoms, 1 k-point) on 4 vCPUs (Intel Xeon), summing to 2.6 min.", "Our DFT code, HSE06 single point with band energies (17 atoms, 25 k-points, bands at 3 k-points): 31 s on 16 vCPUs (AMD EPYC).", "Our DFT code, r²SCAN single point with band energies (17 atoms, 81 k-points, bands at 4 k-points): 5 s on 16 vCPUs (AMD EPYC).", "Our DFT code, r²SCAN DFPT Γ-point phonons, permittivity and Born charges with their ground state (17 atoms, 49 k-points, further k-points of its own for the field's response): 30 s on 16 vCPUs (AMD EPYC).", "pydefect, finite-size charge corrections, 9 runs: 2 to 3 s each on 4 vCPUs (AMD EPYC), summing to 26 s.", "Its runs, timed or not, include those on the perfect crystal, and any on an element, but not those behind its hull of competing phases."]}}